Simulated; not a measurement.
{"formula": "Cs2CdTiS4", "space_group": "Fddd", "property": "relaxed structure and formation energy", "method": {"name": "r²SCAN+rVV10", "program": "dft"}, "notes": ["A learned potential took the relaxation's first steps, and DFT finished it. No distortion of lower symmetry was looked for, except any that an order of spins or orbitals brings, so the crystal may be unstable against one.", "The hull is built from a list of measured and predicted phases of these elements, in the same method. Most of those were relaxed by a learned potential and then loosely by DFT, which in a few left the potential's cell as it was.", "In our tests the cohesive energies of 22 transition metals missed by 0.4 eV per atom on average, and a compound carries its elements' errors in proportion.", "Our list of phases has no other structure of this formula, so none was compared.", "The gap in r²SCAN+rVV10 is typically 20 to 30% too narrow, by our tests."], "values": {"formation_energy_eV_per_atom": -1.409, "energy_above_hull_meV_per_atom": 32, "cohesive_energy_eV_per_atom": 3.92, "band_gap_eV": 2.52, "gap_is_direct": false, "least_direct_gap_eV": 2.71, "density_g_per_cm3": 3.64, "volume_Å3_per_atom": 31.63, "magnetic_order": "none", "dimensions_of_bonding": 3, "is_polar": false, "nearest_neighbours_Å": {"Ti–S": 2.28, "Cd–S": 2.51, "Cs–S": 3.56}, "neighbours": {"Cs": "8 S at 3.56 to 3.86 Å", "Cd": "4 S at 2.51 Å and 2 Ti at 2.99 Å [CdS₄ tetrahedron, angles 96 to 118°]", "Ti": "4 S at 2.28 Å and 2 Cd at 2.99 Å [TiS₄ tetrahedron]", "S": "1 Ti at 2.28 Å, 1 Cd at 2.51 Å (Ti–S–Cd 77°) and 4 Cs at 3.56 to 3.86 Å"}, "lowest_mixture_of_other_formulas": [{"formula": "Cs2TiS3", "space_group": "Cmcm", "share_of_atoms": 0.75, "formation_energy_eV_per_atom": -1.66, "structure_is_from": "the Materials Project"}, {"formula": "CdS", "space_group": "P6_3mc", "share_of_atoms": 0.25, "formation_energy_eV_per_atom": -0.786, "structure_is_from": "the Materials Project"}], "energy_above_that_mixture_meV_per_atom": 32}, "structure": {"origin_choice": 2, "cell": {"a": 5.975, "b": 13.914, "c": 24.351}, "sites": [["Cs", "16g", 0.125, 0.125, 0.3012], ["Cd", "8a", 0.125, 0.125, 0.125], ["Ti", "8b", 0.125, 0.125, 0.625], ["S", "32h", 0.094, 0.2786, 0.8218]], "relaxed_in": "r²SCAN+rVV10", "before_relaxation": {"source": "a calculated one from the Alexandria database", "space_group": "Fddd", "origin_choice": 2, "cell": {"a": 6.03, "b": 14.501, "c": 25.014}, "sites": [["Cs", "16g", 0.125, 0.125, 0.3019], ["Cd", "8a", 0.125, 0.125, 0.125], ["Ti", "8b", 0.125, 0.125, 0.625], ["S", "32h", 0.0923, 0.2816, 0.8228]]}}, "notes_on_the_results": {"notes": ["Through its 4 S, Cd shares edges with 2 Ti. Through its 4 S, Ti shares edges with 2 Cd. That count leaves out Cs.", "The formation energy is relative to bcc Cs, hcp Cd, ω-Ti (lower in r²SCAN+rVV10 than its usual form) and orthorhombic S₈.", "No moments survive from a start with parallel spins.", "The band gap is indirect, from a point near k = (0.53, 0.01, 0.01) to Γ. The least direct gap lies at a point near k = (0.51, 0.04, 0.01). Here k is in the reciprocal axes of the conventional cell."], "on_the_method": {"known_error": "On compounds with a large volume per atom in our tests, it missed measured formation enthalpies by 0.06 eV per atom and volumes by 1.7% on average. Its competing phases and elements may have used any of our builds. Put on one zero, their energies agreed within 0.13 meV per atom in nine of ten, but about one magnetic run in fifty ended in another state."}}, "run_times": {"relaxation_and_ground_state": ["The learned potential PET-MAD, first guess at the structure, which DFT may not use (16 atoms): 11 s on 4 vCPUs (AMD EPYC).", "r²SCAN+rVV10 single point (16 atoms, 20 k-points, spin-polarised): 36 s on 4 vCPUs (Intel Xeon).", "r²SCAN+rVV10 single point (16 atoms, 80 k-points): 7 s on 16 vCPUs (AMD EPYC).", "r²SCAN+rVV10 relaxation (16 atoms, 20 k-points, 6 steps): 11 s on 16 vCPUs (AMD EPYC).", "r²SCAN+rVV10 single point with band energies, 4 runs (16 atoms, 20 k-points): from 5 s (bands at 15 k-points) to 12 s (bands at 45 k-points) on 16 vCPUs (AMD EPYC), summing to 32 s.", "Together these used 16 vCPU-minutes."]}}